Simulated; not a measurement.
{"film": "amorphous InGaZnO₄ of low density (5.53 g/cm³)", "defect": "two H in an oxygen vacancy", "method": "Plane-wave PAW DFT in VASP 6.6.1, with the potentials In_d, Ga_d_GW, Zn, O and H, at 450 eV, in a periodic amorphous cell of about 72 metal atoms, made self-consistent at the one k-point (¼, ¼, ¼). Each run begins with a rough one in PBEsol, which in a charged cell gives a BRMIX warning, as it starts from neutral atoms. Every run is a single point at a structure that r²SCAN relaxed in our DFT code, in a cell that a learned potential had quenched. A defect's structure is a minimum from a search about one site. It needn't be the lowest there, nor its charge the stable one. The cell has one defect for about 100 O, and a uniform background cancels any charge. Its O are matched to the perfect film's by the least movement, which also names any vacant site, and a distance from the defect is from the nearest of that site and its H. r²SCAN and LAK are meta-GGAs, and HSE06 is a screened hybrid. A hyperfine coupling, as ESR or ENDOR sees it, is between the cell's one unpaired electron and a nucleus, with the atoms at rest, scalar relativity and no spin–orbit coupling. It has an isotropic (Fermi contact) part and a dipolar one, and its principal values include both. The core's polarisation is included for O, and left out for the metals. The nuclear g-factors are 5.586 for ¹H, −0.758 for ¹⁷O, 1.231 for ¹¹⁵In, 1.344 for ⁶⁹Ga and 0.350 for ⁶⁷Zn, from PySCF's table. An atom's spin is that within its own sphere, so the atoms' spins add up to less than one, and H's small sphere holds only about 37% of a neutral H atom's. The spread is the share of the atoms over which the spin lies, by the participation ratio of their spins' sizes. The pattern's standard deviation is that in field of all the ESR lines together, resolved splittings included, from the couplings of all the cell's In, Ga and H, taken as those isotopes, over all directions, at a g of 2 and in a much greater field. It isn't one line's width, and where one nucleus gives most of it, ESR may see separate lines. In, Ga and Zn count as bonded to O within 2.65, 2.35 and 2.5 Å, and to H within 2.45, 2.2 and 2.25, and H to O within 1.3.", "film's_making": "The film is modelled by 8 cubic, periodic and stoichiometric cells of 168 atoms, with no surface and no hydrogen of their own. A learned potential cooled each from a melt, at 10 K/ps from 1,900 to 700 K, in a swollen box that it then released, which left it less dense, with wider voids. r²SCAN relaxed the cells to zero pressure, though a cube keeps a shear stress of about 1 GPa, and aged them: it put a vacancy (neutral, and +2) or a proton at each O, or a hydride beside each metal atom, relaxed, undid that and relaxed again, and kept any form that was over 0.04 eV lower with no O–O or metal–metal bond. A wider search can still find lower ones. A sputtered or ALD film isn't made so, and its structure may differ.", "known_errors": "Such a form is almost never the stable one, and many sites have none. Of about 2,100, 99% lay over the mean of the two neighbouring charges in HSE06, and a neutral H atom by 1.7 to 3.2 eV. In eight small radicals in r²SCAN, each element's largest principal values were on average within 3% of those of PySCF with all electrons. In another, whose spin lies in a p orbital of O, r²SCAN's isotropic part there was 50% too large, and HSE06's 4%. At a Zn with spin in its d shell, the core's term that is left out can exceed the isotropic coupling. In six defects' cells in r²SCAN, four k-points moved the largest isotropic coupling by at most 3%, though in three the gap closed, so a larger cell, which wasn't tried, might not hold the electron so. LAK's and HSE06's values are at r²SCAN's structure, and would differ at their own. No second code has repeated a film.", "lab_check": "Against the largest principal values at ten nuclei, of interstitial Zn in ZnSe, H in CaF₂, muonium in MgO and the radicals ZnH, GaO and InO, HSE06's median miss was 5%, with eight within 30%, which passes our bars of 15% and three quarters. r²SCAN's was 5%, and LAK's 6%. But the only Ga and In among them, in GaO and InO, were 46 and 68% too small in HSE06, 30 and 44% in r²SCAN, and 10 and 12% in LAK. We found no measured coupling of a vacancy, or in a film.", "series": "Hyperfine couplings: pairs of H in oxygen vacancies in amorphous InGaZnO₄ of low density (5.53 g/cm³)", "cell": {"name": "cell 4, site 130", "atoms_with_no_defect": "In24 Ga24 Zn24 O96", "side_Å": 13.16, "film's_density_g/cm³": 5.53}, "charge": "+1", "hydrogen_is": "two H on metals", "metals_about_the_vacant_site_in_the_perfect_film": "In2GaZn", "atoms_within_4_Å_of_the_defect_or_described_below,_by_their_numbers_in_this_cell,_xyz_in_Å": "the vacant site: -1.16 -0.02 -1.23; H 167: 0.00 0.00 0.00; H 168: -1.44 -0.20 -1.75; Ga 30: -1.92 1.37 -1.91; Zn 70: -0.64 -1.59 -2.44; O 152: 0.68 1.54 0.51; In 19: 1.11 1.11 -1.59; Ga 39: -0.05 -2.13 0.72; Ga 38: 2.01 0.48 1.27; O 142: -2.29 1.94 -0.20; O 97: 1.35 -1.22 1.73; O 73: -1.76 -1.61 0.89; O 150: -3.17 1.21 -3.24; O 82: 2.67 0.06 -0.44; O 122: -0.40 2.29 -2.45; O 117: 1.07 -0.65 -2.79; Zn 55: -0.88 2.39 1.30; In 4: -3.02 0.22 0.96; O 136: 0.28 -2.75 -1.09; O 106: -1.62 0.91 2.39; O 133: -1.71 -2.51 -3.69; O 79: -4.43 0.07 -0.67; O 99: -1.50 -0.29 -5.39; In 14: 2.29 -2.14 -1.89; Ga 29: -2.73 1.02 -5.02; In 15: -5.09 0.79 -2.58; Ga 41: -0.87 0.09 3.85", "about_this_form": ["This form is a minimum in r²SCAN, but not in HSE06. Relaxing it in HSE06 in our DFT code led to another structure, with a move of 1.0 Å and a formation energy about 1.7 eV lower, whose highest electron lies in the conduction band. All values here, HSE06's included, are at r²SCAN's structure."], "electrons": "one fewer than O²⁻, OH⁻, H⁻ and H₂ need, as with a neutral H atom or a hole on O", "energy_over_the_mean_of_the_two_neighbouring_charges'_forms_in_HSE06_in_dft,_which_is_positive_if_this_form_is_never_the_stable_one_eV": 2.0, "spin's_spread": {"r²SCAN": 0.022, "LAK": 0.021, "HSE06": 0.02}, "atom_with_the_most_spin_in_its_sphere": {"r²SCAN": "O 152", "LAK": "O 152", "HSE06": "O 152"}, "nuclei,_which_are_any_H_and_the_atoms_with_the_most_spin_or_contact_density": [{"nucleus": "¹H of atom 167", "neighbours_(and_how_many_O_each_metal_has)": "In at 2.23 Å (5 O); nearest O at 1.76 and 2.51 Å; H at 2.27 Å", "spin_in_s,_p_and_d": {"r²SCAN": "0.232 0.002 0.000", "LAK": "0.235 0.002 0.000", "HSE06": "0.231 0.002 0.000"}, "isotropic_coupling_MHz": {"r²SCAN": 901, "LAK": 907, "HSE06": 882}, "principal_values_MHz": {"r²SCAN": [895, 903, 905], "LAK": [901, 910, 911], "HSE06": [877, 885, 886]}}, {"nucleus": "¹H of atom 168", "neighbours_(and_how_many_O_each_metal_has)": "Ga at 1.65 Å (3 O), Zn at 1.75 Å (3 O); nearest O at 2.69 and 2.75 Å; H at 2.27 Å", "spin_in_s,_p_and_d": {"r²SCAN": "0.010 0.000 0.000", "LAK": "0.010 0.000 0.000", "HSE06": "0.009 0.000 0.000"}, "isotropic_coupling_MHz": {"r²SCAN": 40.2, "LAK": 38.4, "HSE06": 36.3}, "principal_values_MHz": {"r²SCAN": [35.6, 36.7, 48.2], "LAK": [33.9, 35.0, 46.3], "HSE06": [31.5, 32.6, 44.8]}}, {"nucleus": "¹⁷O of atom 152", "neighbours_(and_how_many_O_each_metal_has)": "Ga at 1.86 Å (4 O), Zn at 1.95 Å (4 O), In at 2.19 Å (5 O); H at 1.76 Å", "from_the_defect_Å": 1.76, "in_the_perfect_film": "Ga at 1.82 Å (4 O), Zn at 1.92 Å (4 O), In at 2.15 Å (6 O)", "moved_from_there_Å": 0.08, "spin_in_s,_p_and_d": {"r²SCAN": "0.014 0.241 0.000", "LAK": "0.014 0.264 0.000", "HSE06": "0.014 0.246 0.000"}, "isotropic_coupling_MHz": {"r²SCAN": -118, "LAK": -128, "HSE06": -111}, "principal_values_MHz": {"r²SCAN": [-69, -71, -213], "LAK": [-79, -81, -225], "HSE06": [-61, -62, -208]}}, {"nucleus": "¹⁷O of atom 73", "neighbours_(and_how_many_O_each_metal_has)": "Ga at 1.80 Å (4 O), Zn at 1.94 Å (4 O), In at 2.22 Å (6 O)", "from_the_defect_Å": 2.55, "in_the_perfect_film": "Ga at 1.78 Å (4 O), Zn at 1.92 Å (4 O), In at 2.15 Å (6 O)", "moved_from_there_Å": 0.26, "spin_in_s,_p_and_d": {"r²SCAN": "0.002 0.040 0.000", "LAK": "0.003 0.041 0.000", "HSE06": "0.002 0.036 0.000"}, "isotropic_coupling_MHz": {"r²SCAN": -20.0, "LAK": -21.8, "HSE06": -18.6}, "principal_values_MHz": {"r²SCAN": [-11.8, -12.0, -36.2], "LAK": [-14.0, -14.1, -37.4], "HSE06": [-11.1, -11.3, -33.4]}}, {"nucleus": "⁶⁹Ga of atom 38", "neighbours": "O at 1.84, 1.86, 1.88 and 1.88 Å; nearest metal In at 3.06 Å", "from_the_defect_Å": 2.42, "in_the_perfect_film": "O at 1.82, 1.86, 1.90 and 1.91 Å; nearest metal In at 3.03 Å", "moved_from_there_Å": 0.06, "spin_in_s,_p_and_d": {"r²SCAN": "-0.003 -0.004 0.000", "LAK": "-0.004 -0.006 0.000", "HSE06": "-0.003 -0.005 0.000"}, "isotropic_coupling_MHz": {"r²SCAN": -55.5, "LAK": -69.6, "HSE06": -53.2}, "principal_values_MHz": {"r²SCAN": [-53.3, -55.6, -57.7], "LAK": [-66.7, -69.2, -73.0], "HSE06": [-51.3, -53.3, -55.1]}}, {"nucleus": "⁶⁹Ga of atom 30", "neighbours": "O at 1.83, 1.84 and 1.86 Å; H at 1.65 Å; nearest metal In at 3.06 Å", "from_the_defect_Å": 1.65, "in_the_perfect_film": "O at 1.83, 1.84, 1.85 and 1.86 Å; nearest metal In at 2.90 Å", "moved_from_there_Å": 0.2, "spin_in_s,_p_and_d": {"r²SCAN": "0.003 0.004 0.001", "LAK": "0.003 0.004 0.001", "HSE06": "0.002 0.004 0.001"}, "isotropic_coupling_MHz": {"r²SCAN": 48.3, "LAK": 45.4, "HSE06": 44.6}, "principal_values_MHz": {"r²SCAN": [44.7, 45.8, 54.4], "LAK": [42.0, 42.9, 51.3], "HSE06": [41.1, 42.2, 50.6]}}, {"nucleus": "⁶⁹Ga of atom 39", "neighbours": "O at 1.80, 1.91, 1.94 and 1.95 Å; nearest metal Zn at 2.79 Å", "from_the_defect_Å": 2.25, "in_the_perfect_film": "O at 1.78, 1.88, 1.91 and 1.92 Å; nearest metal Zn at 2.74 Å", "moved_from_there_Å": 0.21, "spin_in_s,_p_and_d": {"r²SCAN": "-0.004 0.002 0.009", "LAK": "-0.005 0.000 0.008", "HSE06": "-0.004 0.002 0.009"}, "isotropic_coupling_MHz": {"r²SCAN": -80.6, "LAK": -92.4, "HSE06": -76.1}, "principal_values_MHz": {"r²SCAN": [-66.9, -86.7, -88.2], "LAK": [-78.4, -98.8, -99.9], "HSE06": [-61.9, -82.6, -83.9]}}, {"nucleus": "¹¹⁵In of atom 19", "neighbours": "O at 2.09, 2.10, 2.13, 2.19 and 2.21 Å; H at 2.23 Å; nearest metal Ga at 2.95 Å", "from_the_defect_Å": 2.23, "in_the_perfect_film": "O at 2.15, 2.15, 2.16, 2.18, 2.23 and 2.32 Å; nearest metal Ga at 2.90 Å", "moved_from_there_Å": 0.25, "spin_in_s,_p_and_d": {"r²SCAN": "-0.002 -0.002 0.004", "LAK": "-0.003 -0.003 0.003", "HSE06": "-0.002 -0.002 0.004"}, "isotropic_coupling_MHz": {"r²SCAN": -37.7, "LAK": -64.2, "HSE06": -43.1}, "principal_values_MHz": {"r²SCAN": [-25.9, -40.4, -46.8], "LAK": [-52.1, -65.7, -75.0], "HSE06": [-30.1, -46.2, -53.0]}}], "ESR_pattern's_standard_deviation_mT": {"whole": {"r²SCAN": 17.3, "LAK": 18.3, "HSE06": 17.0}, "without_the_nucleus_that_adds_most": {"r²SCAN": 6.3, "LAK": 8.5, "HSE06": 6.4}}, "run_times": ["r²SCAN single point with spin, and hyperfine couplings, in VASP (169 atoms): 1,610 s on 16 vCPUs (AMD EPYC).", "LAK single point with spin, and hyperfine couplings, in VASP (169 atoms): 2,768 s on 16 vCPUs (AMD EPYC).", "HSE06 single point with spin, and hyperfine couplings, in VASP (169 atoms): 2,758 s on 32 vCPUs (Intel Xeon)."]}